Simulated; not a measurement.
{"step": "Ru(C2H5)(CO)* → Ru(C2H5)* + CO*", "face": "Ru(10-11)", "about": "Part of a network of reactions for the thermal atomic layer deposition of Ru on itself. The slab was cut from the crystal at rev-vdW-DF2's lattice (a = 2.711, c = 4.276 Å), and is 6.5 Å thick, with its lowest 50% of atoms held. In rev-vdW-DF2 its surface energy is 10% above that of the lowest face that was tried, (0001). In rev-vdW-DF2's tests of this slab with Cl, CO and an adatom, a finer k-mesh than the energies' moved an energy of adsorption by up to 0.02 eV (1.0%), a wider cell (where the site was the same) by 0.008 eV (0.4%), and more held layers by 0.09 eV (4.8%), where the percentages are of those energies' mean size.", "method": "Plane-wave PAW DFT in our DFT code. rev-vdW-DF2 made the structures and vibrations, from starts that learned potentials proposed, and r²SCAN+rVV10, optB88-vdW and RPBE are single points on those structures. optB88-vdW is close kin to rev-vdW-DF2, so their agreement shows little, and RPBE has no dispersion, so it binds large fragments too weakly. A star marks what is adsorbed. Each fragment is alone in its cell on a clean face, where a film that grows is crowded and rough. Energies are electronic, with no zero-point energy unless they say so. The slab is Ru56, with its lowest 28 atoms held, in a cell of 0.93 nm² by 25 Å, with a dipole correction. Its k-mesh is 2×2 shifted for structures and 3×3 for energies, which are extrapolated from a Gaussian smearing of 0.2 eV. Each energy had a search for lower electronic states. rev-vdW-DF2's also tested for a magnet, and the other methods have spin only where it found one. Wavenumbers are with the slab held still, so by the reduced mass the stretch of a bond to one of its atoms is too low, by up to about half where that atom is much the lighter. Reactants and products are each at their lowest found, and apart, from runs that aren't among those timed here. Atoms count as bonded within 1.22 times the sum of their covalent radii plus 0.1 Å, and hollows of different stacking aren't told apart.", "search": "The learned potential PET-MAD began 18 scans and 40 guesses with the bonds half made, and refined the lowest, which it also tried at 24 other places. Another learned potential climbed from 32 copies of the lowest tops. DFT tried 2 of the lowest paths, and a lower one may exist. Moves between sites and conformers are taken to be faster than the step. One calculator jumped between all these structures, which is the likely cause of any warning on its trajectory's energy.", "known_errors": ["Against 15 barriers of small molecules on Ru, Rh, Ir and NiAl, derived from measurements (three are those of functionals that match molecular beams, one of them RPBE), the mean absolute error was 0.41 eV (46% of the mean size) in rev-vdW-DF2, 0.50 (55%) in r²SCAN+rVV10, 0.35 (39%) in optB88-vdW and 0.16 (18%) in RPBE. On average rev-vdW-DF2 put the 7 from the gas 0.56 eV (77%) too low, the 5 splittings on the surface 0.29 eV (31%) too low and the 3 recombinations 0.28 eV (22%) too high. In rev-vdW-DF2, 29 differences between them of over 0.2 eV (0.87 on average) were 58% off, and 86% had the right sign. So rev-vdW-DF2 missed our pass mark (0.2 eV and 25%, with differences under 50% off and 85% right in sign). RPBE met it. Trends between faces are barely tested. No measured case had a halogen, a precursor or a large ligand, or was on Mo or a silicide.", "In all 26 whole reactions that were checked against tabulated enthalpies (of metal halides, carbonyls and RuO₄), all four methods put the way from the gaseous precursor to the film too far uphill, by a mean 1.6 to 1.9 eV a molecule (47% to 57% of the mean size). Their spread doesn't show this error, and how it's shared among the steps is unknown.", "A random 162 steps were searched again on PET-MAD alone, about three times as hard and from another seed. In rev-vdW-DF2 its top was over 0.1 eV lower (about 14% of a typical barrier) in 24, and that much higher in 11. Only 10 of the lower ones were converged saddles that lead to the products, and those were at most 0.5 eV lower.", "As a test of the program alone, VASP made r²SCAN+rVV10 single points on the same structures for 1099 steps of smaller fragments without spin. Its barriers differed from our DFT code's by a mean 0.004 eV (0.6% of their mean size), and by at most 0.03."], "outcome": "The top is a saddle that was converged on DFT's forces, with a negative curvature along its mode. DFT relaxations from its two sides gave the structures before and after it. Those could stop at 0.05 eV/Å, so either may be a shelf and no true minimum.", "top_above_the_reactants_eV": {"rev-vdW-DF2": 0.07, "r²SCAN+rVV10": 0.11, "optB88-vdW": -0.03, "RPBE": -0.12, "range": "0.23 eV, of values near zero (0.14 eV without RPBE)"}, "reaction_energy_eV": {"rev-vdW-DF2": -0.28, "r²SCAN+rVV10": -0.21, "optB88-vdW": -0.36, "RPBE": -0.51, "range": "0.30 eV, 88% of their mean size (0.15 eV without RPBE)", "signs": "agree"}, "rates": {"about": "By transition-state theory, at kT/h over the highest in free energy of the top and the two sides, with no tunnelling, diffusion or count of equivalent paths. Where two fragments meet, a constant is per site, and is to be multiplied by both coverages. The adsorbate's atoms vibrate harmonically on a rigid slab, with imaginary modes and those under 50 cm⁻¹ raised to that, which understates the entropy of what is loosely bound.", "°C": [200, 300, 400], "forward": {"rev-vdW-DF2_zero_point_change_to_the_top_eV": 0.01, "rev-vdW-DF2_prefactor_over_the_top_at_300_°C_per_s": "1.1e+13", "log10_rate_constant_per_s": {"rev-vdW-DF2": [12.1, 12.3, 12.5], "r²SCAN+rVV10": [11.7, 11.9, 12.1], "optB88-vdW": [13.0, 13.1, 13.1], "RPBE": [13.0, 13.1, 13.1], "range": [1.3, 1.2, 1.0], "range_without_RPBE": [1.3, 1.2, 1.0]}}, "backward": {"rev-vdW-DF2_zero_point_change_to_the_top_eV": 0.01, "rev-vdW-DF2_prefactor_over_the_top_at_300_°C_per_s": "1.0e+12", "log10_rate_constant_per_s": {"rev-vdW-DF2": [8.2, 8.8, 9.3], "r²SCAN+rVV10": [8.5, 9.1, 9.5], "optB88-vdW": [8.2, 8.9, 9.4], "RPBE": [6.6, 7.6, 8.3], "range": [1.9, 1.5, 1.2], "range_without_RPBE": [0.3, 0.3, 0.2]}}}, "in_rev-vdW-DF2": {"apart": {"Ru(C2H5)(CO)*": "Ru to 4 Ru; C to 3 Ru; O to 1 Ru", "Ru(C2H5)*": "Ru to 4 Ru", "CO*": "C to 4 Ru"}, "along_the_path": {"before": {"eV_against_the_top_on_the_structures_mesh": -0.07, "parting_Ru1–C9_Å": 2.21, "bonded": "Ru to 4 Ru; C to 3 Ru"}, "top": {"eV_against_the_top_on_the_structures_mesh": 0.0, "parting_Ru1–C9_Å": 2.53, "bonded": "Ru to 4 Ru; C to 2 Ru"}, "after": {"eV_against_the_top_on_the_structures_mesh": -0.19, "parting_Ru1–C9_Å": 3.23, "bonded": "Ru to 4 Ru; C to 3 Ru"}}, "at_the_top": {"bonds_to_the_slab_Å": {"Ru1–Ru(s)": [2.38, 2.4, 2.66, 2.67], "C9–Ru(s)": [2.0, 2.08]}, "own_bonds_Å": {"Ru1–C2": 2.06, "C2–C5": 1.52, "Ru1–C9": 2.53, "C9–O10": 1.21}, "bader_charge_e": -0.35, "bader_charges_e": {"Ru1": 0.28, "C2": -0.2, "C5": 0.02, "C9": 0.57, "O10": -1.09}, "work_function_eV": {"clean": 5.2, "with_it": 4.99}, "d_band_centre_of_the_bonded_atoms_when_clean_eV": -1.38, "largest_move_of_a_slab_atom_Å": 0.12, "wavenumbers_cm-1": "69i 49 70 97 120 139 162 174 211 220 255 322 388 480 588 846 883 980 1103 1185 1350 1374 1429 1440 1624 2910 2913 2979 2984 3017", "structure_Å": "Ru1 0.00 0.00 1.53; C2 -0.62 0.09 3.50; H3 0.14 0.74 3.97; H4 -1.60 0.60 3.50; C5 -0.67 -1.30 4.12; H6 0.29 -1.82 4.04; H7 -1.45 -1.92 3.66; H8 -0.91 -1.22 5.20; C9 2.43 -0.69 1.46; O10 2.25 -0.72 2.65; Ru(s) 1.43 1.37 -0.24; Ru(s) 1.45 -1.39 -0.24; Ru(s) -1.21 1.44 0.08; Ru(s) -1.21 -1.46 0.07; Ru(s) 3.71 -0.01 0.07"}}, "notes": ["In optB88-vdW, RPBE the top lies below the reactants or the products, so the barrier is only the rise to the higher of those."], "run_times": ["a search for a fragment's poses with the learned potential PET-MAD (66 atoms): 1,123 s on 16 vCPUs (Intel Xeon).", "a search for a step's saddles with the learned potential PET-MAD (66 atoms): 947 s on 16 vCPUs (Intel Xeon).", "rev-vdW-DF2 search for a saddle and its ends in our DFT code, with the learned potential PET-MAD choosing the steps (66 atoms): 890 s on 16 vCPUs (AMD EPYC).", "rev-vdW-DF2 relaxation of a slab in our DFT code (56 atoms): 27 s on 16 vCPUs (AMD EPYC).", "rev-vdW-DF2 single point on a slab in our DFT code, with a search for lower electronic states, 3 runs (56 to 66 atoms): 19 to 386 s each on 16 vCPUs (AMD EPYC).", "r²SCAN+rVV10 single point on a slab in our DFT code, with a search for lower electronic states, 2 runs (56 to 66 atoms): 107 to 208 s each on 16 vCPUs (AMD EPYC).", "optB88-vdW single point on a slab in our DFT code, with a search for lower electronic states, 2 runs (56 to 66 atoms): 52 to 68 s each on 16 vCPUs (AMD EPYC, Intel Xeon).", "RPBE single point on a slab in our DFT code, with a search for lower electronic states, 2 runs (56 to 66 atoms): 29 to 45 s each on 16 vCPUs (AMD EPYC).", "searches for saddles and their ends with a learned potential, and not DFT (66 atoms): 21 s on one shared H100.", "rev-vdW-DF2 force constants of an adsorbate by finite differences in our DFT code, 2 runs (66 atoms): 572 to 844 s each on 16 vCPUs (Intel Xeon)."]}